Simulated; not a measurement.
{"formula": "ScF3", "space_group": "Pm-3m", "property": "relaxed structure and ground state", "method": {"name": "r²SCANh", "program": "dft", "in_general": "The crystal is relaxed with density functional theory in a plane-wave PAW code, using r²SCANh, a hybrid of r²SCAN with a tenth of exact exchange, with spin. DFT starts from a learned potential's guess (PET-MAD or PET-OMat) where that lies near the starting structure, and from the starting structure too where the guess goes far. A few collinear magnetic orders are tried wherever a moment survives, and the relaxation keeps the starting symmetry unless such an order lowers it. All this is at 0 K, for perfectly ordered crystals, without zero-point energy, spin–orbit coupling, a Hubbard U or long-range dispersion forces. Here r²SCAN relaxes each crystal first and searches its magnetic orders. r²SCANh then relaxes it again on a coarser k-mesh, and its energy is corrected to the usual mesh by the change that r²SCAN shows between the two. That leaves an error of about 2 meV per atom in an insulator, and up to 20 in a metal. Where both functionals give a crystal no moments and a gap of over 0.15 eV, and r²SCAN shows that the coarser mesh displaces its structure, that is corrected in the same way."}, "structure": {"cell": {"a": 4.024}, "sites": [["Sc", "1a", 0, 0, 0], ["F", "3d", 0.5, 0, 0]], "relaxed_in": "r²SCANh", "starting_structure": "a measured one from the Crystallography Open Database", "before_relaxation": {"space_group": "Pm-3m", "cell": {"a": 4.012}, "sites": [["Sc", "1a", 0, 0, 0], ["F", "3d", 0.5, 0, 0]]}}, "values": {"volume_Å3_per_atom": 16.29, "density_g_per_cm3": 2.6, "formation_energy_eV_per_atom": -4.319, "band_gap_eV": 8.25, "least_direct_gap_eV": 8.76, "magnetic_order": "none"}, "measured": ["Measured at 300 K: a = 4.012 Å (Hu et al., Journal of the American Chemical Society, 2014; COD 4127282). The relaxed volume is 0.9% larger."], "notes_on_the_results": {"notes": ["Relaxed ScF₃: space group Pm-3m, 4 atoms in the primitive cell, 16.29 Å³ per atom, 2.60 g/cm³", "Neighbours: Sc has 6 F at 2.01 Å [ScF₆ octahedron]. F has 2 Sc at 2.01 Å (180° apart).", "Formation energy: −4.319 eV per atom, from hcp Sc (space group P6_3/mmc, ferromagnetic in the lowest state that our search found in r²SCANh, unlike the real metal; the moments lower it by about 75 meV per atom) and F₂ molecules.", "Magnetism: no moments.", "r²SCAN had relaxed the crystal to 16.37 Å³ per atom.", "Band gap (r²SCANh): 8.25 eV, indirect, from R to Γ. The least direct gap is 8.76 eV, at Γ. On this structure r²SCAN's gap is 7.01 eV, and its least direct gap is 7.53 eV."]}, "run_times": {"this_calculation": ["r²SCAN single point, 4 runs (4 atoms): from 1 s (54 k-points) to 4 s (128 k-points, spin-polarised) on 4 vCPUs (Intel Xeon), summing to 10 s.", "r²SCAN relaxation (4 atoms, 128 k-points, 4 steps): 4 s on 4 vCPUs (AMD EPYC).", "r²SCANh relaxation (4 atoms, 54 k-points, 4 steps): 5 s on 16 vCPUs (AMD EPYC).", "r²SCAN single point with band energies, 2 runs (4 atoms, 128 k-points): 1 s (bands at 4 k-points) and 2 s (bands at 45 k-points) on 4 vCPUs (AMD EPYC).", "r²SCANh single point with band energies (4 atoms, 5×5×5 k-mesh, bands at 1 k-point): 4 s on 16 vCPUs (Intel Xeon).", "Together these used 3.5 vCPU-minutes."]}}